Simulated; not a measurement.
{"step": "CH3NHC* → CH3NC* + H*", "face": "δ-Ni₂Si(100)", "about": "Part of a network of reactions for the thermal atomic layer deposition of Ni2Si on itself. The slab was cut from the crystal at rev-vdW-DF2's lattice (a = 5.016, b = 3.715, c = 7.040 Å), and is 6.9 Å thick, with its lowest 44% of atoms held and Ni outermost. In rev-vdW-DF2 it had the lowest surface energy, by only 1 to 3%, of 57 endings of 9 low-index faces that aren't polar, each in its smallest cell, at chemical potentials midway between those of the film's equilibria with its two neighbouring solids. In rev-vdW-DF2's tests of this slab with Cl, CO and an adatom, a finer k-mesh than the energies' moved an energy of adsorption by up to 0.007 eV (0.5%), a wider cell (where the site was the same) by 0.009 eV (0.7%), and more held layers by 0.07 eV (5.0%), where the percentages are of those energies' mean size. The film is taken to be this form of the crystal, though it may grow in another, or be amorphous.", "method": "Plane-wave PAW DFT in our DFT code. rev-vdW-DF2 made the structures and vibrations, from starts that learned potentials proposed, and r²SCAN+rVV10, optB88-vdW and RPBE are single points on those structures. optB88-vdW is close kin to rev-vdW-DF2, so their agreement shows little, and RPBE has no dispersion, so it binds large fragments too weakly. A star marks what is adsorbed. Each fragment is alone in its cell on a clean face, where a film that grows is crowded and rough. Energies are electronic, with no zero-point energy unless they say so. The slab is Ni48Si24, with its lowest 32 atoms held, in a cell of 1.05 nm² by 25 Å, with a dipole correction. Its k-mesh is 2×2 shifted for structures and 3×3 for energies, which are extrapolated from a Gaussian smearing of 0.2 eV. Each energy had a search for lower electronic states. rev-vdW-DF2's also tested for a magnet, and the other methods have spin only where it found one. Wavenumbers are with the slab held still, so by the reduced mass the stretch of a bond to one of its atoms is too low, by up to about half where that atom is much the lighter. Reactants and products are each at their lowest found, and apart, from runs that aren't among those timed here. Atoms count as bonded within 1.22 times the sum of their covalent radii plus 0.1 Å, and hollows of different stacking aren't told apart.", "search": "The learned potential PET-MAD began 18 scans and 40 guesses with the bonds half made, and refined the lowest, which it also tried at 24 other places. Another learned potential climbed from 32 copies of the lowest tops. DFT tried 4 of the lowest paths, and a lower one may exist. Moves between sites and conformers are taken to be faster than the step. One calculator jumped between all these structures, which is the likely cause of any warning on its trajectory's energy.", "known_errors": ["Against 15 barriers of small molecules on Ru, Rh, Ir and NiAl, derived from measurements (three are those of functionals that match molecular beams, one of them RPBE), the mean absolute error was 0.41 eV (46% of the mean size) in rev-vdW-DF2, 0.50 (55%) in r²SCAN+rVV10, 0.35 (39%) in optB88-vdW and 0.16 (18%) in RPBE. On average rev-vdW-DF2 put the 7 from the gas 0.56 eV (77%) too low, the 5 splittings on the surface 0.29 eV (31%) too low and the 3 recombinations 0.28 eV (22%) too high. In rev-vdW-DF2, 29 differences between them of over 0.2 eV (0.87 on average) were 58% off, and 86% had the right sign. So rev-vdW-DF2 missed our pass mark (0.2 eV and 25%, with differences under 50% off and 85% right in sign). RPBE met it. Trends between faces are barely tested. No measured case had a halogen, a precursor or a large ligand, or was on Mo or a silicide.", "A random 162 steps were searched again on PET-MAD alone, about three times as hard and from another seed. In rev-vdW-DF2 its top was over 0.1 eV lower (about 14% of a typical barrier) in 24, and that much higher in 11. Only 10 of the lower ones were converged saddles that lead to the products, and those were at most 0.5 eV lower.", "As a test of the program alone, VASP made r²SCAN+rVV10 single points on the same structures for 1099 steps of smaller fragments without spin. Its barriers differed from our DFT code's by a mean 0.004 eV (0.6% of their mean size), and by at most 0.03."], "outcome": "The top is a saddle that was converged on DFT's forces, with a negative curvature along its mode. DFT relaxations from its two sides gave the structures before and after it. Those could stop at 0.05 eV/Å, so either may be a shelf and no true minimum.", "top_above_the_reactants_eV": {"rev-vdW-DF2": 1.07, "r²SCAN+rVV10": 1.17, "optB88-vdW": 1.05, "RPBE": 0.91, "range": "0.26 eV, 25% of their mean size (0.12 eV without RPBE)"}, "reaction_energy_eV": {"rev-vdW-DF2": -0.24, "r²SCAN+rVV10": -0.22, "optB88-vdW": -0.29, "RPBE": -0.42, "range": "0.20 eV, 68% of their mean size (0.07 eV without RPBE)", "signs": "agree"}, "rates": {"about": "By transition-state theory, at kT/h over the highest in free energy of the top and the two sides, with no tunnelling, diffusion or count of equivalent paths. Where two fragments meet, a constant is per site, and is to be multiplied by both coverages. The adsorbate's atoms vibrate harmonically on a rigid slab, with imaginary modes and those under 50 cm⁻¹ raised to that, which understates the entropy of what is loosely bound.", "°C": [200, 300, 400], "forward": {"rev-vdW-DF2_zero_point_change_to_the_top_eV": -0.21, "rev-vdW-DF2_prefactor_over_the_top_at_300_°C_per_s": "5.1e+13", "log10_rate_constant_per_s": {"rev-vdW-DF2": [4.4, 6.1, 7.3], "r²SCAN+rVV10": [3.3, 5.2, 6.6], "optB88-vdW": [4.6, 6.3, 7.5], "RPBE": [6.1, 7.5, 8.5], "range": [2.8, 2.3, 1.9], "range_without_RPBE": [1.3, 1.1, 0.9]}}, "backward": {"rev-vdW-DF2_zero_point_change_to_the_top_eV": -0.04, "rev-vdW-DF2_prefactor_over_the_top_at_300_°C_per_s": "7.2e+12", "log10_rate_constant_per_s": {"rev-vdW-DF2": [-0.8, 1.6, 3.3], "r²SCAN+rVV10": [-1.6, 0.9, 2.7], "optB88-vdW": [-1.1, 1.4, 3.1], "RPBE": [-1.0, 1.4, 3.2], "range": [0.8, 0.7, 0.6], "range_without_RPBE": [0.8, 0.7, 0.6]}}}, "in_rev-vdW-DF2": {"apart": {"CH3NHC*": "C to 3 Ni and 1 Si; N to 1 Ni", "CH3NC*": "C to 1 Ni; N to 1 Ni", "H*": "H to 2 Ni"}, "along_the_path": {"before": {"eV_against_the_top_on_the_structures_mesh": -1.01, "parting_N2–H3_Å": 1.02, "bonded": "C to 3 Ni and 1 Si; N to 1 Ni"}, "top": {"eV_against_the_top_on_the_structures_mesh": 0.0, "parting_N2–H3_Å": 1.24, "bonded": "C to 1 Ni; N to 1 Ni; H to 1 Ni"}, "after": {"eV_against_the_top_on_the_structures_mesh": -1.23, "parting_N2–H3_Å": 2.62, "bonded": "C to 1 Ni; N to 1 Ni; H to 2 Ni"}}, "at_the_top": {"bonds_to_the_slab_Å": {"C1–Ni(s)": [1.75], "N2–Ni(s)": [2.2], "H3–Ni(s)": [1.76]}, "own_bonds_Å": {"C1–N2": 1.28, "N2–H3": 1.24, "N2–C4": 1.47, "C4–H5": 1.1, "C4–H6": 1.1, "C4–H7": 1.1}, "bader_charge_e": -0.18, "bader_charges_e": {"C1": 0.4, "N2": -1.24, "H3": 0.2, "C4": 0.34, "H5": 0.04, "H6": 0.05, "H7": 0.04}, "work_function_eV": {"clean": 4.95, "with_it": 4.21}, "d_band_centre_of_the_bonded_atoms_when_clean_eV": -1.33, "largest_move_of_a_slab_atom_Å": 0.47, "wavenumbers_cm-1": "912i 60 95 120 173 196 297 351 582 875 1000 1086 1113 1257 1376 1433 1439 1555 2956 3035 3046", "structure_Å": "C1 0.00 0.00 1.41; N2 -0.58 1.07 1.82; H3 -0.50 2.05 1.06; C4 -1.05 1.38 3.18; H5 -0.23 1.23 3.89; H6 -1.89 0.72 3.44; H7 -1.37 2.42 3.19; Ni(s) 0.69 -0.91 0.08; Ni(s) -1.81 1.48 0.03"}}, "run_times": ["a search for a fragment's poses with the learned potential PET-MAD (79 atoms): 460 s on 16 vCPUs (AMD EPYC).", "a search for a step's saddles with the learned potential PET-MAD (79 atoms): 633 s on 16 vCPUs (AMD EPYC).", "rev-vdW-DF2 search for a saddle and its ends in our DFT code, with the learned potential PET-MAD choosing the steps, 2 runs (79 atoms): 472 to 732 s each on 16 vCPUs (AMD EPYC).", "rev-vdW-DF2 relaxation of a slab in our DFT code (72 atoms): 23 s on 16 vCPUs (AMD EPYC).", "rev-vdW-DF2 single point on a slab in our DFT code, with a search for lower electronic states, 3 runs (72 to 79 atoms): 17 to 274 s each on 16 vCPUs (AMD EPYC, Intel Xeon).", "r²SCAN+rVV10 single point on a slab in our DFT code, with a search for lower electronic states, 2 runs (72 to 79 atoms): 100 to 166 s each on 16 vCPUs (AMD EPYC).", "optB88-vdW single point on a slab in our DFT code, with a search for lower electronic states, 2 runs (72 to 79 atoms): 37 to 52 s each on 16 vCPUs (AMD EPYC).", "RPBE single point on a slab in our DFT code, with a search for lower electronic states, 2 runs (72 to 79 atoms): 30 to 66 s each on 16 vCPUs (AMD EPYC).", "searches for saddles and their ends with a learned potential, and not DFT (79 atoms): 10 s on one shared H100.", "rev-vdW-DF2 force constants of an adsorbate by finite differences in our DFT code, 2 runs (79 atoms): 660 to 948 s each on 16 vCPUs (Intel Xeon)."]}